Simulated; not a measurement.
{"formula": "Na2CdUSe4", "space_group": "P2/m", "property": "Bader charges", "method": {"name": "r²SCAN+rVV10, with Bader's analysis of the density", "program": "our DFT code", "known_error": "In our tests on over 100 crystals, our DFT code's and VASP's mean charges of an element differed by 0.01 e in the median, and by about 0.3 e at most, in perchlorates, where our DFT code's match a calculation with all the electrons."}, "notes": ["Sites are numbered by element in the order of the structure's list, and are given only where an element's atoms differ by 0.05 e or more.", "A Bader charge is not an oxidation state: in a salt it's usually smaller, and in an alloy it also counts how the atoms share the space.", "Our own script averages the atoms' charges, and gives any maximum of the density on a bond between two like atoms of a non-metal or metalloid to those atoms.", "The values leave out spin–orbit coupling.", "The remaining notes are on the crystal's structure and ground state.", "A partly filled 5f shell has several states in r²SCAN, and a calculation can end in one that is up to 0.1 eV per atom above the lowest, with another gap and another ranking of the magnetic orders.", "The ground state's moments on uranium are the spins alone, without the orbital moments that spin–orbit coupling brings. The real moments on uranium, and their order, may be quite different, or they may vanish.", "r²SCAN puts the filled 5f levels of uranium too high and the empty ones too low, so the real gap may be much wider than r²SCAN's.", "r²SCAN+rVV10 can choose the wrong magnetic order, or give one to a crystal that really has none."], "caution": "The crystal's structure or ground state is in some doubt; see the notes after the results.", "values": {"mean_charges_e": {"Na": 0.86, "Cd": 0.9, "U": 2.0, "Se": -1.15}, "charges_of_unlike_sites_e": {"Se1": -1.11, "Se2": -1.2}, "mean_basin_volumes_Å3": {"Na": 9.5, "Cd": 18.1, "U": 20.6, "Se": 35.4}}, "structure": {"cell": {"a": 6.972, "b": 4.145, "c": 7.307, "beta": 109.44}, "sites": [["Na", "1a", 0, 0, 0], ["Na", "1e", 0.5, 0.5, 0], ["Cd", "1f", 0, 0.5, 0.5], ["U", "1g", 0.5, 0, 0.5], ["Se", "2m", 0.2437, 0, 0.7266], ["Se", "2n", 0.2593, 0.5, 0.2611]], "relaxed_in": "r²SCAN+rVV10", "starting_structure": "a calculated one from the Alexandria database"}, "ground_state": {"method": "r²SCAN+rVV10", "program": "our DFT code", "energy_above_hull_meV_per_atom": 30, "magnetic_order": "ferromagnetic", "kind_of_order_is_decided_in_this_method": false}, "notes_on_the_results": {"notes": ["The remaining notes are on the crystal's structure and ground state.", "The magnetic order is undecided, since the runs disagree on how the lowest states rank."]}, "run_times": {"this_property": ["Our DFT code, r²SCAN+rVV10 single point with Bader charges (8 atoms, 240 k-points, spin-polarised): 4.5 min on 16 vCPUs (Intel Xeon)."]}}